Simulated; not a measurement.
{"formula": "ZrCu2Cd", "space_group": "Fm-3m", "property": "relaxed structure and formation energy", "method": {"name": "r²SCAN", "program": "dft", "known_error": "On alloys and other crystals with few anions or none in our tests, it missed measured formation enthalpies by 0.05 eV per atom and volumes by 1.5% on average. Its competing phases and elements may have used one too. Put on one zero, their energies agreed within 0.13 meV per atom in nine of ten, but about one magnetic run in fifty ended in another state."}, "notes": ["A learned potential took the relaxation's first steps, and DFT finished it. No distortion of lower symmetry was looked for, except any that an order of spins or orbitals brings, so the crystal may be unstable against one.", "The hull is built from a list of measured and predicted phases of these elements, in the same method. Most of those were relaxed by a learned potential and then loosely by DFT, which in a few left the potential's cell as it was.", "In our tests the cohesive energies of 22 transition metals missed by 0.4 eV per atom on average, and a compound carries its elements' errors in proportion.", "The states at the Fermi level are averaged over about 0.1 eV.", "The formation energy is relative to ω-Zr (lower in r²SCAN than its usual form), fcc Cu and hcp Cd.", "Our list of phases has no other structure of this formula, so none was compared."], "structure": {"cell": {"a": 6.351}, "sites": [["Zr", "4a", 0, 0, 0], ["Cu", "8c", 0.25, 0.25, 0.25], ["Cd", "4b", 0.5, 0.5, 0.5]], "relaxed_in": "r²SCAN", "before_relaxation": {"source": "a calculated one from the Materials Project", "space_group": "Fm-3m", "cell": {"a": 6.356}, "sites": [["Zr", "4a", 0, 0, 0], ["Cu", "8c", 0.25, 0.25, 0.25], ["Cd", "4b", 0.5, 0.5, 0.5]]}}, "values": {"formation_energy_eV_per_atom": -0.175, "energy_above_hull_meV_per_atom": 2, "cohesive_energy_eV_per_atom": 3.81, "band_gap_eV": 0.0, "states_at_fermi_level_per_eV_per_atom": 0.33, "unenhanced_sommerfeld_coefficient_mJ_per_K2_per_mol_of_atoms": 0.79, "density_g_per_cm3": 8.58, "volume_Å3_per_atom": 16.01, "magnetic_order": "none", "dimensions_of_bonding": 3, "is_polar": false, "nearest_neighbours_Å": {"Cu–Cd": 2.75, "Zr–Cu": 2.75}, "neighbours": {"Zr": "8 Cu at 2.75 Å and 6 Cd at 3.18 Å", "Cu": "4 Zr at 2.75 Å, 4 Cd at 2.75 Å and 6 Cu at 3.18 Å", "Cd": "8 Cu at 2.75 Å and 6 Zr at 3.18 Å"}, "lowest_mixture_of_other_formulas": [{"formula": "ZrCu4Cd", "space_group": "F-43m", "share_of_atoms": 0.562, "formation_energy_eV_per_atom": -0.169, "structure_is_from": "OQMD"}, {"formula": "Zr2Cu2Cd", "space_group": "P4_2/mnm", "share_of_atoms": 0.312, "formation_energy_eV_per_atom": -0.209, "structure_is_by_analogy": true}, {"formula": "ZrCd3", "space_group": "P4/mmm", "share_of_atoms": 0.125, "formation_energy_eV_per_atom": -0.138}], "energy_above_that_mixture_meV_per_atom": 2}, "notes_on_the_results": {"notes": ["The relaxed crystal is itself among the listed phases, one from the Materials Project, and the Materials Project or the COD lists a sample in its space group.", "No lower state came from starting with parallel or opposed spins."]}, "run_times": {"relaxation_and_ground_state": ["r²SCAN single point, 7 runs: from 3 s (4 atoms, 8×8×8 k-mesh, light settings) to 19 s (8 atoms, 256 k-points, spin-polarised, light settings) on 4 vCPUs, summing to 61 s.", "r²SCAN relaxation, 2 runs (4 atoms, 4 steps): 5 s (9×9×9 k-mesh) and 17 s (15×15×15 k-mesh) on 4 vCPUs (Intel Xeon 6975P-C).", "r²SCAN single point with band energies (4 atoms, 9×9×9 k-mesh, bands at 132 k-points): 5 s on 4 vCPUs (AMD EPYC 9R14).", "Together these used 5.9 vCPU-minutes."]}}